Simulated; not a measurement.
{"formula": "RbK2Mn2F7", "space_group": "I4/mmm", "property": "magnetocrystalline anisotropy and orbital moments", "method": {"name": "r²SCAN with spin–orbit coupling, in the projected form, by second variation", "program": "dft", "known_error": "On insulators with first-row d³ or high-spin d⁵ ions in our tests, it missed the measured anisotropy by up to 0.35 meV per magnetic atom. On eight of those in the DFT code, second variation missed by up to 0.13 meV, which was half of that crystal's measured value, and gave the wrong sign for one with a tiny anisotropy. r²SCAN has no unique form for spins that can tilt. On 60 random magnets with small cells, in the DFT code but with older PAW data and coarser k-meshes, the spin–orbit part in its multicollinear form, which we trust less, differed from the projected form's by a median of 21%, and had the other sign for 6. In the projected form, second variation came within 10% of self-consistent runs for 56 of the 58 of those that had both."}, "notes": ["The anisotropy is for 0 K, and includes the dipolar energy. We haven't tested the orbital moments against measurements.", "An element's sites are numbered as they come in the structure.", "The remaining notes are on the crystal's structure and ground state.", "In our tests on five chlorides and bromides, the gap in r²SCAN with a U was up to 1.5 eV too narrow. We have tested no fluoride, whose gap may be several eV too narrow.", "r²SCAN+U can choose the wrong magnetic order, or give one to a crystal that really has none."], "values": {"anisotropy_constant_MJ_per_m3": 0.031, "anisotropy_energy_meV_per_magnetic_atom": 0.018, "easy_axis": "c", "hard_axis": "[110]", "direction_is_clear_of_the_known_error": false, "orbital_moments_μB": {"spins along c": {"Mn": 0.002}, "spins along [1 −1 0]": {"Mn": 0.002}}}, "structure": {"cell": {"a": 4.213, "c": 21.635}, "sites": [["Rb", "2a", 0, 0, 0], ["K", "4e", 0, 0, 0.1855], ["Mn", "4e", 0, 0, 0.4008], ["F", "2b", 0, 0, 0.5], ["F", "4e", 0, 0, 0.3044], ["F", "8g", 0, 0.5, 0.0986]], "relaxed_in": "r²SCAN+U (U = 1.7 eV on Mn)", "starting_structure": "a calculated one from the Materials Project"}, "ground_state": {"method": "r²SCAN+U", "program": "dft", "energy_above_hull_meV_per_atom": 0, "magnetic_order": "antiferromagnetic"}, "notes_on_the_results": {"notes": ["In the calculated order, spins are opposed in all of the Mn–Mn pairs at 4.21 Å and in all at 4.29 Å. The real crystal's pattern can be another.", "Spin–orbit coupling is added to the collinear state by second variation. In r²SCAN the spin moments within atomic spheres are Mn ±4.19, F2 ±0.04 μB. This calculation leaves out the U, so its moments and gap differ from the ground state's. Without spin–orbit coupling, and on a rough k-mesh, the gap is about 3.4 eV.", "The easiest direction comes out as c. Spins along [1 −1 0] cost 0.0184 meV per magnetic atom more, and along [110], the hardest, 0.0195. The barrier between the first two is K = 0.0307 MJ/m³. K is less than semilocal functionals usually miss by in an insulator, so which direction is easier isn't settled. The order has less symmetry than the crystal, and this is for the domain whose spins are reversed by the shortest step along [1 −1 1] and kept by that along [111].", "In meV per magnetic atom, the energy along [1 −1 0] less that along c is made of −0.0008 from spin–orbit coupling in second variation and +0.0192 from the dipolar fields between the atoms (without a sample's shape). Half the change in each element's spin–orbit energy is Rb −0.0001, K +0.0002, Mn +0.0012, F −0.0019. That splits what two elements cause together equally between them, and would add up to the first part if second order were exact.", "Orbital moments are means over a site's atoms, projected on orthogonalised (Löwdin) atomic orbitals, in second variation, and positive where parallel to the atom's spin.", "The dipolar part is summed over the spin density of the run without spin–orbit coupling. It leaves out each atom's field on itself, taking an atom to be all the points that lie nearest to it. With touching spheres as the atoms, it would be +0.0197 meV per magnetic atom, in place of +0.0192.", "In its projected form, r²SCAN sees the spin density only along the direction that is being tested, so a tilt of the spins away from that direction has no exchange field.", "The finest k-mesh has 256 points, with a smearing of 0.05 eV. The directions are compared by their free energies at that smearing. The PAW data and the cutoff, of 627 eV, are the defaults of the DFT code."]}, "run_times": {"this_property": ["r²SCAN single point (24 atoms, 32 k-points, spin-polarised): 16 s on 4 vCPUs (Intel Xeon).", "NumPy and SciPy, dipolar sum over the spin density: 15 s on 4 vCPUs (Intel Xeon).", "r²SCAN single point with force-theorem magnetic anisotropy, continued from the converged state, 2 runs (24 atoms, 32 k-points, spin-polarised): 78 s and 3.0 min (256-point k-mesh for the non-self-consistent bands) on 4 vCPUs (Intel Xeon).", "Together these used 19 vCPU-minutes."]}}